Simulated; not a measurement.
{"title": "Co-reactant's ligand exchange, on hydroxylated hexagonal La₂O₃(0001), with 10.0 OH per nm²: first TiCl₄ binds at O–H and loses Cl as HCl; and in this step H₂O replaces the grafted group's Cl with OH, releasing HCl", "sort": "co-reactant's ligand exchange", "process": "Steps of this sort occur in a co-reactant's half-cycle of atomic layer deposition. These molecules and this surface are one of many combinations that were calculated for comparison, and need not be a working process.", "equation": "O–TiCl₃* + H₂O → O–TiCl₂(OH)* + HCl", "notation": "A star marks what is bound to the surface. The atoms before a grafted atom count the surface's hydrogens that its ligands have taken, and it may be bonded to more.", "surface": "hydroxylated hexagonal La₂O₃(0001), with 10.0 OH per nm², carrying the product of O–H* + TiCl₄ → O–TiCl₃* + HCl. Its Ti atom is bonded to one O and two OH of the face's own", "molecules": ["TiCl₄, titanium tetrachloride", "H₂O, water", "HCl, hydrogen chloride"], "series": [{"series": "on several surfaces: first TiCl₄ binds at X–H and loses Cl as HCl; and in this step H₂O replaces the grafted group's Cl with OH, releasing HCl", "what_changes": "the surface", "here": "hydroxylated hexagonal La₂O₃(0001), with 10.0 OH per nm²"}, {"series": "on hydroxylated hexagonal La₂O₃(0001), with 10.0 OH per nm²: first MCl₄ binds at O–H and loses Cl as HCl; and in this step H₂O replaces the grafted group's Cl with OH, releasing HCl", "what_changes": "the central atom M", "here": "Ti"}, {"series": "on hydroxylated hexagonal La₂O₃(0001), with 10.0 OH per nm²: first TiL₄ binds at O–H and loses L as HL; and in this step H₂O replaces the grafted group's L with OH, releasing HL", "what_changes": "the ligand L", "here": "Cl"}], "method": {"slab": "The slab was cut from the bulk crystal, with 2 layers of five planes, of which the lowest is held. Water was split on it, at places that were sought with the learned potential PET-MAD and ranked in r²SCAN+rVV10. Its top layer is an oxyhydroxide, with one OH in twelve buried. Its back is bare and relaxed. The cell has r²SCAN+rVV10's own lattice constants. The ending has many forms. This is the lowest that a search found in this cell, and an adsorbate may bring about a lower one. For this record DFT relaxed all but the 45 held atoms of the slab's 111 (La₃₆TiH₁₁O₆₀Cl₃), in a periodic cell of 11.79 by 11.79 Å at 120° (1.20 nm²) that is 30 Å high.", "dft": "Plane-wave PAW DFT in our DFT code, with a cutoff of 540 eV (around which the plane waves fade out), the Γ point alone, Gaussian smearing of 0.01 eV and a dipole correction. Each gas is one molecule in a box, at the same cutoff. Structures were converged on r²SCAN+rVV10's own forces, to 0.03 eV/Å unless a doubt says otherwise, by our optimiser, in which a learned potential only chooses the next point. Each energy is then a single point with a search for lower electronic states, magnetic ones included. The values in HSE06-D3(BJ), rev-vdW-DF2, RPBE and ωB97M-V are such single points on r²SCAN+rVV10's structures, and not those methods' own minima or saddles. RPBE has no dispersion term, so can put a state that dispersion binds, as it does a large adsorbed molecule, far too high.", "search": "Paths were searched with the potential PET-MAD (PET-MAD-S 1.6, learned from r²SCAN without spin), with D3(BJ) added. From 11 choices of reacting atoms it relaxed 212 poses with the bonds half made, tried to climb from 33 of them to saddles, and drove the bonds from 20 other starts, and found 9 paths, repeats included. The choices were of these sorts: at the grafted Ti, with the molecule's hydrogen going straight to the Cl; at the grafted Ti, with the molecule's proton passed on by an OH bonded to three La; at the grafted Ti, with the molecule's proton passed on by an OH bonded to two La and one Ti. A second learned potential made 176 further searches for saddles and relaxed 200 poses of the adsorbed gas. 6 of the lowest paths were then tried in DFT. The record gives one that runs downhill from the gas if there is one, and otherwise the lowest, preferring those without side reactions. Each saddle has a negative curvature in DFT, and was followed down on both sides. A lower path, or another reaction altogether, may exist. Any barrier between the gas and the path's start wasn't searched for in DFT.", "zero_point_terms": "They are harmonic, from the vibrations of 13 atoms at and around the reacting bonds, with all the others held. Each is for r²SCAN+rVV10's own states, and needn't suit a method whose value is between others.", "warnings": "The optimiser's points go through the program's interface for dynamics, which can warn of a trajectory's energy whenever the search jumps to an unrelated structure. A real change of electronic state at a given structure shows against its single point, and is then listed as a doubt."}, "known_errors": ["This sort of step missed our check against measurements. Against 4 measured apparent activation energies, of silanes with silica's OH and of water with Al–CH₃, with zero-point terms added, r²SCAN+rVV10 was off by 0.27 eV on average (31% of their mean size), and too low in 2. On the same structures the error was 0.26 eV (30%) in HSE06-D3(BJ), 0.28 eV (33%) in rev-vdW-DF2, 0.48 eV (56%) in RPBE. Of 5 differences over 0.3 eV between those cases, r²SCAN+rVV10 had the right sign in 3, and was off by 0.45 eV (55%) on average. One reference was measured in supercritical CO₂, and one is our slope through two measured rates. No barrier of a metal precursor, or on a nitride, was checked. As a rough test of energies, one molecule's ligand exchanges in r²SCAN+rVV10 released this share of a whole cycle's measured heat, which includes the film's condensation: 72% for Al₂O₃.", "In 97 random steps of this kind, searched with one potential, a second search with twice the tries found a path more than 0.1 eV lower, or one with no barrier, in 16, where barriers averaged 0.9 eV. Three slower ones hadn't ended, and neither search can find a mechanism that wasn't among its routes.", "On our structures, mostly of non-metals, VASP's single points repeated 133 of r²SCAN+rVV10's barriers to 0.008 eV on average (1% of their mean size), and 159 reaction energies to 0.012 eV (1%). A finer k-mesh moved such values by under 0.01 eV on average (under 1%), and by 0.17 eV at most.", "Energies are electronic ones, extrapolated to no smearing, with no zero-point, thermal or entropy terms and no spin–orbit coupling. They hold for this slab and coverage, and the slab's size wasn't varied for this case."], "doubts": ["Some of these results are doubtful; see the notes after them."], "reacting_bonds": {"site_and_mechanism": "at the grafted Ti, with the molecule's hydrogen going straight to the Cl", "bonds_to_form": ["H113–Cl109", "Ti108–O112"], "bonds_to_break": ["O112–H113"], "bonds_free_to_break_or_stay": ["La81–Cl109", "Ti108–Cl109"]}, "outcome": "Two saddles were found on the path. The path's largest rise is from the adsorbed complex to the products apart.", "values": [{"quantity": "barrier", "definition": "The energy of saddle 2 less that of the adsorbed complex. It's the path's largest rise from a minimum to a later saddle. The path itself starts 0.38 eV above the latter, and no barrier between those two was calculated.", "eV": {"r²SCAN+rVV10": 0.97, "HSE06-D3(BJ)": 1.03, "rev-vdW-DF2": 0.95, "RPBE": 0.89, "ωB97M-V": 0.9}, "agreement": "The slab's 4 methods with dispersion span 0.13 eV, or 13% of r²SCAN+rVV10's value.", "zero_point_term_to_add_eV": {"r²SCAN+rVV10": -0.14}}, {"quantity": "saddle's energy from the gas", "definition": "The energy of saddle 2 less that of the reactants apart. It's negative where the saddle lies below the gas's level.", "eV": {"r²SCAN+rVV10": -0.02, "HSE06-D3(BJ)": 0.06, "rev-vdW-DF2": 0.05, "RPBE": 0.46, "ωB97M-V": -0.01}, "agreement": "The slab's 4 methods with dispersion lie on both sides of zero, and span 0.08 eV.", "zero_point_term_to_add_eV": {"r²SCAN+rVV10": -0.04}}, {"quantity": "reverse barrier, out of an earlier well", "definition": "The energy of saddle 1 less that of intermediate 2. It's the largest such rise on the way back from the path's end. Intermediate 2 comes before the step's own change is complete, and from the path's end back to it the largest rise is only 0.10 eV in r²SCAN+rVV10.", "eV": {"r²SCAN+rVV10": 0.89, "HSE06-D3(BJ)": 0.88, "rev-vdW-DF2": 0.82, "RPBE": 0.67, "ωB97M-V": 0.84}, "agreement": "The slab's 4 methods with dispersion span 0.07 eV, or 8% of r²SCAN+rVV10's value.", "zero_point_term_to_add_eV": {"r²SCAN+rVV10": -0.02}}, {"quantity": "largest rise", "definition": "Each method's own largest rise from one state to a later one, between the reactants and the products, among the states that it calculated. In r²SCAN+rVV10 it's from the adsorbed complex to the products apart.", "eV": {"r²SCAN+rVV10": 1.51, "HSE06-D3(BJ)": 1.59, "rev-vdW-DF2": 1.39, "RPBE": 0.89, "ωB97M-V": 1.42}, "agreement": "The slab's 4 methods with dispersion span 0.20 eV, or 13% of r²SCAN+rVV10's value.", "zero_point_term_to_add_eV": {"r²SCAN+rVV10": -0.17}}, {"quantity": "adsorption energy", "definition": "The energy of the adsorbed complex less that of the reactants apart. It's negative where the gas binds. The value includes a change of the surface's own, in which La75–O91 parted. Only places near the reacting sites were searched.", "eV": {"r²SCAN+rVV10": -0.99, "HSE06-D3(BJ)": -0.97, "rev-vdW-DF2": -0.9, "RPBE": -0.43, "ωB97M-V": -0.91}, "agreement": "The slab's 4 methods with dispersion agree on the sign, and span 0.09 eV, or 9% of r²SCAN+rVV10's value. RPBE, without dispersion, has the same sign as r²SCAN+rVV10.", "zero_point_term_to_add_eV": {"r²SCAN+rVV10": 0.1}}, {"quantity": "reaction energy", "definition": "The energy of the products apart less that of the reactants apart. It's negative where the step releases energy. The surface after was relaxed from this path's end, and may not be in its lowest form.", "eV": {"r²SCAN+rVV10": 0.52, "HSE06-D3(BJ)": 0.63, "rev-vdW-DF2": 0.49, "RPBE": 0.46, "ωB97M-V": 0.51}, "agreement": "The slab's 4 methods with dispersion agree on the sign, and span 0.14 eV, or 27% of r²SCAN+rVV10's value. RPBE, without dispersion, has the same sign as r²SCAN+rVV10.", "zero_point_term_to_add_eV": {"r²SCAN+rVV10": -0.07}}, {"quantity": "reaction energy before anything leaves", "definition": "The energy of the path's end less that of the reactants apart.", "eV": {"r²SCAN+rVV10": -0.12, "HSE06-D3(BJ)": -0.01, "rev-vdW-DF2": -0.06, "RPBE": 0.37, "ωB97M-V": 0.01}, "agreement": "The slab's 4 methods with dispersion lie on both sides of zero, and span 0.13 eV, or 108% of r²SCAN+rVV10's value. RPBE, without dispersion, has the opposite sign to r²SCAN+rVV10.", "zero_point_term_to_add_eV": {"r²SCAN+rVV10": -0.04}}, {"quantity": "desorption energy of what leaves", "definition": "The energy of the products apart less that of the path's end. It includes the surface's relaxation afterwards, and no barrier to it was searched for.", "eV": {"r²SCAN+rVV10": 0.64, "HSE06-D3(BJ)": 0.63, "rev-vdW-DF2": 0.55, "RPBE": 0.09, "ωB97M-V": 0.5}, "agreement": "The slab's 4 methods with dispersion agree on the sign, and span 0.14 eV, or 22% of r²SCAN+rVV10's value. RPBE, without dispersion, has the same sign as r²SCAN+rVV10.", "zero_point_term_to_add_eV": {"r²SCAN+rVV10": -0.03}}], "rate_constants": {"about": "log₁₀ of rates in s⁻¹ over one saddle at one site, by harmonic transition-state theory. Each takes its method's energies, and r²SCAN+rVV10's quantum vibrations of the atoms that the zero-point terms cover, with those under 50 cm⁻¹ raised to that. The spread is that of the methods with dispersion. It isn't the whole error, since tunnelling, other paths, anharmonic motion and the other atoms' entropy are left out. None is given where a barrier is too low for the theory, or from a molecule that the method binds by under 3kT. They haven't been checked against measurements, and aren't rates of growth or etching.", "tables": [{"of": "From the gas over saddle 2. It's for a free site and an ideal gas at 1 Torr, and holds while adsorbed molecules mostly desorb again. None is given where they would mostly fill the site. The products lie above this saddle, so the whole step can be far slower.", "rates": [{"celsius": 200, "log10_per_second": {"r²SCAN+rVV10": 3.6, "HSE06-D3(BJ)": 2.8, "rev-vdW-DF2": 2.9, "RPBE": -1.5, "ωB97M-V": 3.5}, "spread_in_decades": 0.8}, {"celsius": 300, "log10_per_second": {"r²SCAN+rVV10": 3.5, "HSE06-D3(BJ)": 2.8, "rev-vdW-DF2": 2.9, "RPBE": -0.7, "ωB97M-V": 3.4}, "spread_in_decades": 0.7}, {"celsius": 400, "log10_per_second": {"r²SCAN+rVV10": 3.5, "HSE06-D3(BJ)": 2.9, "rev-vdW-DF2": 3.0, "RPBE": -0.1, "ωB97M-V": 3.4}, "spread_in_decades": 0.6}]}, {"of": "From the adsorbed complex over saddle 2. The molecule can desorb instead, so this doesn't rank gases by how readily they react. The products lie above this saddle, so the whole step can be far slower.", "rates": [{"celsius": 100, "log10_per_second": {"r²SCAN+rVV10": 2.0, "HSE06-D3(BJ)": 1.3, "rev-vdW-DF2": 2.3, "RPBE": 3.2, "ωB97M-V": 3.0}, "spread_in_decades": 1.7}, {"celsius": 200, "log10_per_second": {"r²SCAN+rVV10": 4.5, "HSE06-D3(BJ)": 4.0, "rev-vdW-DF2": 4.7, "RPBE": 5.4, "ωB97M-V": 5.3}, "spread_in_decades": 1.3}, {"celsius": 300, "log10_per_second": {"r²SCAN+rVV10": 6.2, "HSE06-D3(BJ)": 5.7, "rev-vdW-DF2": 6.3, "RPBE": 6.9, "ωB97M-V": 6.8}, "spread_in_decades": 1.1}, {"celsius": 400, "log10_per_second": {"r²SCAN+rVV10": 7.3, "HSE06-D3(BJ)": 6.9, "rev-vdW-DF2": 7.5, "RPBE": 8.0, "ωB97M-V": 7.8}, "spread_in_decades": 0.9}]}, {"of": "Backwards from intermediate 2 over saddle 1.", "rates": [{"celsius": 100, "log10_per_second": {"r²SCAN+rVV10": 1.2, "HSE06-D3(BJ)": 1.3, "rev-vdW-DF2": 2.1, "RPBE": 4.1, "ωB97M-V": 1.8}, "spread_in_decades": 0.9}, {"celsius": 200, "log10_per_second": {"r²SCAN+rVV10": 3.8, "HSE06-D3(BJ)": 3.8, "rev-vdW-DF2": 4.5, "RPBE": 6.1, "ωB97M-V": 4.2}, "spread_in_decades": 0.7}, {"celsius": 300, "log10_per_second": {"r²SCAN+rVV10": 5.5, "HSE06-D3(BJ)": 5.5, "rev-vdW-DF2": 6.1, "RPBE": 7.4, "ωB97M-V": 5.9}, "spread_in_decades": 0.6}, {"celsius": 400, "log10_per_second": {"r²SCAN+rVV10": 6.7, "HSE06-D3(BJ)": 6.7, "rev-vdW-DF2": 7.2, "RPBE": 8.3, "ωB97M-V": 7.0}, "spread_in_decades": 0.5}]}]}, "notes": ["Where two minima follow each other on the path, the saddle between them wasn't located. They can differ in conformation or in bonding.", "A separate search over sites and conformers found no product of this equation alone that lies more than 0.05 eV below this path's."], "states": {"about": "All of these are r²SCAN+rVV10's, unless a key names another method. An atom's number is its place in the cell, and a bonded neighbour is any atom within about 1.3 times the sum of the covalent radii, which at a saddle can be a mere contact. Energies count from the surface before the step, with any arriving gas far away. An imaginary wavenumber is from DFT's curvature along a direction that the optimiser's model gave, so its size is a lower limit. Stiff vibrations are the harmonic ones above 1300 cm⁻¹, of the atoms around the reacting bonds alone. A slab's gap and edges are those of the whole thin slab at its k-points, surface states and underside included, so they aren't the material's own. Where a molecule has no bound empty level, its LUMO is a state of its box. The dipole is the whole cell's, and is positive where its positive end is on top.", "in_order": [{"state": "the surface before the step", "is": "a minimum", "lengths_Å": {"La81–Cl109": 3.17, "Ti108–Cl109": 2.39}, "stiff_vibrations_per_cm": [3716, 3753], "bonded_neighbours_Å": {"La81": "O82 2.33, O67 2.39, O86 2.51, O72 2.52, O90 2.62, O102 2.78, O65 2.95, Cl109 3.17", "Ti108": "O86 1.77, O93 2.02, O100 2.08, Cl111 2.38, Cl109 2.39, Cl110 2.40", "Cl109": "Ti108 2.39, La81 3.17"}, "bader_charges_e": {"La81": 2.13, "Ti108": 2.22, "Cl109": -0.7}, "gap_eV": {"r²SCAN+rVV10": 2.42, "HSE06-D3(BJ)": 3.61}, "band_edges_from_the_vacuum_eV": {"r²SCAN+rVV10": {"highest_filled": -6.31, "lowest_empty": -3.88}, "HSE06-D3(BJ)": {"highest_filled": -6.94, "lowest_empty": -3.33}}, "dipole_e_Å": -0.46}, {"state": "the arriving gas", "is": "a molecule of H₂O", "lengths_Å": {"O112–H113": 0.96}, "stiff_vibrations_per_cm": [1642, 3811, 3913], "bonded_neighbours_Å": {"O112": "H113 0.96, H114 0.96", "H113": "O112 0.96"}, "bader_charges_e": {"O112": -1.13, "H113": 0.57}, "homo_lumo_gap_eV": {"r²SCAN+rVV10": 7.22, "HSE06-D3(BJ)": 7.97}}, {"state": "the adsorbed complex", "is": "a minimum off the path, the lowest that was found with the gas whole, which may lie at another site", "energy_eV": -0.99, "lengths_Å": {"O112–H113": 0.97, "O112–La75": 2.63, "H114–O91": 1.65}, "stiff_vibrations_per_cm": [1636, 3003, 3710, 3712, 3715], "bonded_neighbours_Å": {"La75": "O82 2.31, O69 2.39, O89 2.41, O70 2.50, O87 2.58, O112 2.63, O65 2.79", "O91": "H94 0.96, La79 2.53, La76 2.55", "O112": "H113 0.97, H114 1.00, La75 2.63", "H113": "O112 0.97", "H114": "O112 1.00"}, "bader_charges_e": {"La75": 2.13, "O91": -1.3, "O112": -1.27, "H113": 0.6, "H114": 0.63, "sum over the atoms from the gas": -0.03}, "gap_eV": {"r²SCAN+rVV10": 2.5, "HSE06-D3(BJ)": 3.7}, "dipole_e_Å": -0.55, "other_bonds_since_the_reactants": "O65–La75 and La75–O112 formed, and La75–O91 parted"}, {"state": "the path's start", "is": "a minimum", "energy_eV": -0.61, "lengths_Å": {"H113–Cl109": 4.28, "Ti108–O112": 4.04, "O112–H113": 0.96, "La81–Cl109": 3.2, "Ti108–Cl109": 2.4}}, {"state": "saddle 1", "is": "a saddle", "energy_eV": -0.04, "lengths_Å": {"H113–Cl109": 2.59, "Ti108–O112": 2.86, "O112–H113": 0.96, "La81–Cl109": 3.03, "Ti108–Cl109": 2.53}, "angles_deg": {"O112–H113–Cl109": 102, "La81–Cl109–H113": 130, "Ti108–Cl109–H113": 77, "H113–O112–Ti108": 101, "Cl109–Ti108–O112": 66}, "imaginary_wavenumber_per_cm": 109, "stiff_vibrations_per_cm": [1608, 3591, 3681, 3757, 3840], "bonded_neighbours_Å": {"La81": "O82 2.32, O67 2.40, O72 2.51, O86 2.53, O90 2.62, O102 2.83, O65 2.91, Cl109 3.03", "Ti108": "O86 1.75, O93 1.96, O100 2.12, Cl110 2.40, Cl109 2.53, Cl111 2.55", "Cl109": "Ti108 2.53, La81 3.03", "O112": "H113 0.96, H114 0.97", "H113": "O112 0.96"}, "bader_charges_e": {"La81": 2.13, "Ti108": 2.22, "Cl109": -0.72, "O112": -1.19, "H113": 0.58}, "gap_eV": {"r²SCAN+rVV10": 2.37, "HSE06-D3(BJ)": 3.54}, "dipole_e_Å": -0.22}, {"state": "intermediate 1", "is": "a minimum", "energy_eV": -0.86, "lengths_Å": {"H113–Cl109": 1.97, "Ti108–O112": 2.12, "O112–H113": 1.0, "La81–Cl109": 3.45, "Ti108–Cl109": 4.15}, "other_bonds_since_the_reactants": "La75–Cl109 formed"}, {"state": "intermediate 2", "is": "a minimum", "energy_eV": -0.93, "lengths_Å": {"H113–Cl109": 2.05, "Ti108–O112": 2.23, "O112–H113": 0.99, "La81–Cl109": 3.88, "Ti108–Cl109": 4.55}, "stiff_vibrations_per_cm": [1606, 3170, 3211, 3706, 3755], "bonded_neighbours_Å": {"La81": "O82 2.33, O67 2.39, O72 2.45, O86 2.50, O90 2.62, O102 2.63", "Ti108": "O86 1.78, O100 1.91, O93 2.01, O112 2.23, Cl111 2.36, Cl110 2.40", "Cl109": "La75 2.98", "O112": "H114 0.97, H113 0.99, Ti108 2.23", "H113": "O112 0.99"}, "bader_charges_e": {"La81": 2.15, "Ti108": 2.26, "Cl109": -0.79, "O112": -1.25, "H113": 0.63}, "gap_eV": {"r²SCAN+rVV10": 2.69, "HSE06-D3(BJ)": 3.89}, "dipole_e_Å": -0.46, "other_bonds_since_the_reactants": "O65–La75 and La75–Cl109 formed, and La75–O91 parted"}, {"state": "saddle 2", "is": "a saddle", "energy_eV": -0.02, "lengths_Å": {"H113–Cl109": 1.31, "Ti108–O112": 1.93, "O112–H113": 2.23, "La81–Cl109": 4.7, "Ti108–Cl109": 4.52}, "angles_deg": {"O112–H113–Cl109": 133, "La81–Cl109–H113": 54, "Ti108–Cl109–H113": 9, "H113–O112–Ti108": 102, "Cl109–Ti108–O112": 40}, "imaginary_wavenumber_per_cm": 346, "stiff_vibrations_per_cm": [2583, 3725, 3758, 3814], "bonded_neighbours_Å": {"La81": "O82 2.33, O67 2.39, O86 2.49, O72 2.52, O90 2.61, O102 2.69, O112 2.81", "Ti108": "O86 1.77, O112 1.93, O93 2.01, O100 2.12, Cl111 2.37, Cl110 2.45", "Cl109": "H113 1.31, La75 3.45", "O112": "H114 0.96, Ti108 1.93, La81 2.81", "H113": "Cl109 1.31"}, "bader_charges_e": {"La81": 2.15, "Ti108": 2.27, "Cl109": -0.41, "O112": -1.23, "H113": 0.38}, "gap_eV": {"r²SCAN+rVV10": 2.71, "HSE06-D3(BJ)": 3.9}, "dipole_e_Å": -0.22, "other_bonds_since_the_reactants": "La75–Cl109 formed"}, {"state": "the path's end", "is": "a minimum", "energy_eV": -0.12, "lengths_Å": {"H113–Cl109": 1.39, "Ti108–O112": 1.91, "O112–H113": 2.9, "La81–Cl109": 4.6, "Ti108–Cl109": 4.44}, "stiff_vibrations_per_cm": [1701, 3687, 3731, 3802], "bonded_neighbours_Å": {"La81": "O82 2.33, O67 2.40, O86 2.47, O72 2.53, O90 2.61, O102 2.71, O112 2.78", "Ti108": "O86 1.79, O112 1.91, O93 1.96, O100 2.15, Cl111 2.36, Cl110 2.54", "Cl109": "H113 1.39, La75 3.37", "O112": "H114 0.96, Ti108 1.91, La81 2.78", "H113": "Cl109 1.39"}, "bader_charges_e": {"La81": 2.14, "Ti108": 2.26, "Cl109": -0.51, "O112": -1.23, "H113": 0.4}, "gap_eV": {"r²SCAN+rVV10": 2.56, "HSE06-D3(BJ)": 3.76}, "dipole_e_Å": -0.31, "other_bonds_since_the_reactants": "La75–Cl109 and La81–O112 formed"}, {"state": "the surface after the step", "is": "a minimum", "lengths_Å": {"Ti108–O112": 1.93}, "stiff_vibrations_per_cm": [3709, 3724, 3825], "bonded_neighbours_Å": {"La81": "8 O at 2.33 to 3.06", "Ti108": "O86 1.78, O112 1.93, O93 2.00, O100 2.17, Cl111 2.38, Cl110 2.42", "O112": "H114 0.96, Ti108 1.93, La81 2.77"}, "bader_charges_e": {"La81": 2.15, "Ti108": 2.26, "O112": -1.23}, "gap_eV": {"r²SCAN+rVV10": 2.61, "HSE06-D3(BJ)": 3.81}, "band_edges_from_the_vacuum_eV": {"r²SCAN+rVV10": {"highest_filled": -5.98, "lowest_empty": -3.38}, "HSE06-D3(BJ)": {"highest_filled": -6.6, "lowest_empty": -2.79}}, "dipole_e_Å": -0.23, "other_bonds_since_the_reactants": "La81–O112 formed"}, {"state": "the leaving gas", "is": "a molecule of HCl", "lengths_Å": {"H113–Cl109": 1.28}, "stiff_vibrations_per_cm": [2973], "bonded_neighbours_Å": {"Cl109": "H113 1.28", "H113": "Cl109 1.28"}, "bader_charges_e": {"Cl109": -0.29, "H113": 0.29}, "homo_lumo_gap_eV": {"r²SCAN+rVV10": 7.77, "HSE06-D3(BJ)": 8.29}}]}, "structures": {"about": "Positions in Å of the reacting groups and the atoms that hold them, with the vacuum along +z. The slab is periodic in its plane, so two bonded atoms may be printed a cell apart. The minima and saddles are r²SCAN+rVV10's.", "the path's start": "La75 8.16 11.69 15.95; La81 3.99 11.47 15.82; O86 4.05 9.08 16.63; O93 1.78 9.46 17.69; O100 3.18 6.89 17.58; Ti108 3.56 8.79 18.28; Cl109 4.11 11.02 18.99; Cl110 5.71 8.01 18.99; Cl111 2.43 7.93 20.28; O112 -0.02 9.75 19.92; H113 0.13 10.53 20.47; H114 0.62 9.09 20.27", "saddle 1": "La75 8.07 11.67 15.90; La81 3.98 11.48 15.78; O86 4.07 9.10 16.64; O93 1.84 9.45 17.71; O100 3.37 6.88 17.45; Ti108 3.59 8.81 18.30; Cl109 4.66 11.06 18.70; Cl110 5.70 7.96 19.11; Cl111 2.31 7.43 20.03; O112 2.36 10.33 20.38; H113 3.11 10.79 20.76; H114 2.24 9.52 20.91", "saddle 2": "La75 8.09 11.69 15.92; La81 3.92 11.53 15.88; O86 4.06 9.14 16.54; O93 1.73 9.53 17.54; O100 3.21 6.96 17.57; Ti108 3.53 8.95 18.23; Cl109 7.20 11.40 19.24; Cl110 5.74 8.18 18.98; Cl111 2.41 8.36 20.22; O112 4.05 10.78 18.58; H113 6.21 10.55 19.08; H114 3.83 11.12 19.45", "the path's end": "La75 8.09 11.70 15.92; La81 3.93 11.54 15.85; O86 4.03 9.16 16.54; O93 1.69 9.54 17.53; O100 3.35 7.01 17.57; Ti108 3.46 9.05 18.23; Cl109 7.13 11.38 19.14; Cl110 5.76 8.48 19.12; Cl111 2.39 8.21 20.16; O112 3.83 10.90 18.55; H113 6.55 10.12 19.19; H114 4.52 11.19 19.15"}, "notes_on_the_results": {"doubts": ["In the adsorbed complex, from which the barrier counts, the gas is bonded to La75 and not to the reacting site. It binds there by 0.99 eV in r²SCAN+rVV10, so much of that value may be its release, and not the reaction's own barrier."]}, "run_times": ["search for the lowest product with the learned potential PET-MAD and D3(BJ), 2 runs (113 to 114 atoms): 245 to 467 s each on 16 vCPUs (AMD EPYC, Intel Xeon).", "first guesses at the step's saddles with the learned potential PET-MAD and D3(BJ), 2 runs (113 to 114 atoms): 415 to 539 s each on 16 vCPUs (AMD EPYC).", "relaxations with a learned potential, and not DFT, 3 runs (111 to 114 atoms): 41 to 50 s each on one shared H100.", "checks of the proposed structures with the learned potential PET-MAD and D3(BJ), 3 runs (113 to 114 atoms): 41 to 247 s each on 8 vCPUs (AMD EPYC, Intel Xeon).", "r²SCAN+rVV10 relaxation in our DFT code, with the learned potential PET-MAD choosing the steps, 15 runs (108 to 114 atoms): 36 to 240 s each on 16 vCPUs (AMD EPYC, Intel Xeon).", "r²SCAN+rVV10 single point in our DFT code, with a search for lower electronic states, 21 runs (108 to 114 atoms): 81 to 308 s each on 16 vCPUs (AMD EPYC, Intel Xeon, Intel Xeon 6975P-C).", "r²SCAN+rVV10 relaxation of a molecule in our DFT code, with the learned potential PET-MAD choosing the steps, 3 runs (2 to 5 atoms): 12 to 19 s each on 8 vCPUs (AMD EPYC).", "r²SCAN+rVV10 single point of a molecule in our DFT code, with a search for lower electronic states, 3 runs (2 to 5 atoms): 15 to 27 s each on 8 vCPUs (AMD EPYC, AMD EPYC 9755).", "search for the step's paths with the learned potential PET-MAD and D3(BJ) (114 atoms): 5,828 s on 16 vCPUs (AMD EPYC).", "searches for saddles and their ends with a learned potential, and not DFT, 3 runs (114 atoms): 43 to 721 s each on one shared H100.", "turning groups about their bonds, with no energies: 3 s on 4 vCPUs (AMD EPYC).", "r²SCAN+rVV10 search for saddles and their ends in our DFT code, with the learned potential PET-MAD choosing the steps, 3 runs (114 atoms): 574 to 2,133 s each on 16 vCPUs (AMD EPYC, Intel Xeon).", "rev-vdW-DF2 single point of a molecule in our DFT code, with a search for lower electronic states, 2 runs (2 to 3 atoms): 11 to 15 s each on 8 vCPUs (AMD EPYC).", "RPBE single point of a molecule in our DFT code, with a search for lower electronic states, 2 runs (2 to 3 atoms): 6 to 9 s each on 8 vCPUs (AMD EPYC).", "HSE06-D3(BJ) single point of a molecule in our DFT code, with a search for lower electronic states, 2 runs (2 to 3 atoms): 12 to 15 s each on 8 vCPUs (AMD EPYC).", "ωB97M-V single point of a molecule in our DFT code, with a search for lower electronic states, 2 runs (2 to 3 atoms): 34 to 39 s each on 8 vCPUs (AMD EPYC).", "rev-vdW-DF2 single point in our DFT code, with a search for lower electronic states, 2 runs (111 to 114 atoms): 70 to 154 s each on 16 vCPUs (AMD EPYC, AMD EPYC 9755).", "RPBE single point in our DFT code, with a search for lower electronic states, 2 runs (111 to 114 atoms): 65 to 75 s each on 16 vCPUs (Intel Xeon, Intel Xeon 6975P-C).", "HSE06-D3(BJ) single point in our DFT code, with a search for lower electronic states (111 atoms): 195 s on 16 vCPUs (AMD EPYC).", "ωB97M-V single point in our DFT code, with a search for lower electronic states, 2 runs (111 to 114 atoms): 37 to 41 s each on one H100.", "rev-vdW-DF2 single points on 5 structures in our DFT code, with a search for lower electronic states (114 atoms): 340 s on 16 vCPUs (AMD EPYC).", "RPBE single points on 5 structures in our DFT code, with a search for lower electronic states (114 atoms): 324 s on 16 vCPUs (AMD EPYC).", "HSE06-D3(BJ) single points on 5 structures in our DFT code, with a search for lower electronic states (114 atoms): 82 s on one H100.", "ωB97M-V single points on 5 structures in our DFT code, with a search for lower electronic states (114 atoms): 6,682 s on 16 vCPUs (AMD EPYC).", "r²SCAN+rVV10 force constants by finite differences in our DFT code, 7 runs (111 to 114 atoms): 507 to 2,765 s each on 16 vCPUs (AMD EPYC, AMD EPYC 9755, Intel Xeon).", "r²SCAN+rVV10 force constants by finite differences in our DFT code, 2 runs (2 to 3 atoms): 30 to 35 s each on 8 vCPUs (AMD EPYC).", "HSE06-D3(BJ) single point in our DFT code, with a search for lower electronic states (114 atoms): 17 s on one H100."]}